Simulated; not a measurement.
{"formula": "CaWB4", "space_group": "P6/mmm", "property": "orbital make-up of the electronic states", "method": {"name": "r²SCAN, with Löwdin's projections of the states", "program": "our DFT code", "known_error": "In our tests on 61 crystals, our DFT code and VASP agreed within 0.05 eV on a centre and 1 point on a share nine times in ten, but another choice of orbitals often changes a share by 10 to 60% of itself, and typically moves a centre by 0.1 eV, or by 0.3 for an early metal's d and 0.7 for a metal's p."}, "notes": ["Our DFT code projects the states on free atoms' orbitals, made orthogonal by Löwdin's method, and our own script averages over energy, so counts and shares are approximate.", "A shell's centre is the mean energy of the middle 80% of its filled states, over all its element's atoms, and its marks are the means around their 10% and 90% points. Its count includes its share of the bonds, so a formally empty shell has one too.", "Energies are from the Fermi level, and states are counted down to −17 eV. A shell may have gaps between its marks, so its centre is a mean and needn't be a level. Weight in a distant band can pull a mark far out, and the centre too.", "Densities of states are of both spins, and are converged to about 5%, except beside narrow peaks and in dips. Those at the Fermi level are averaged over about 0.1 eV, so beside a steep edge they take in its tail.", "The rest of the states lies in shells that aren't named, such as most elements' outer s, or in no orbital, as between the atoms. Most metals' empty p shells aren't projected on, so their neighbours' counts and shares take in part of that weight.", "The empty d shell of Ca is projected on for the shares, and not for the counts.", "The d shell of Ca is wide enough to take in part of the neighbours' states, so its weight at the Fermi level can be too high.", "These states are calculated without spin–orbit coupling, which would split W 5d."], "structure": {"cell": {"a": 3.058, "c": 7.393}, "sites": [["Ca", "1a", 0, 0, 0], ["W", "1b", 0, 0, 0.5], ["B", "4h", "1/3", "2/3", 0.2776]], "relaxed_in": "r²SCAN", "starting_structure": "a calculated one from the Open Quantum Materials Database"}, "values": {"filled_shells": {"W 5d": {"electrons_per_atom": 4.7, "centre_eV": -4.68, "lower_mark_eV": -9.7, "upper_mark_eV": -1.0}, "B 2p": {"electrons_per_atom": 2.6, "centre_eV": -5.23, "lower_mark_eV": -10.2, "upper_mark_eV": -2.1}}, "states_at_the_fermi_level_per_eV_per_atom": 0.17, "mean_states_per_eV_per_atom_in_ranges_from_the_fermi_level": {"−1.5 to 0 eV": 0.21, "−0.3 to 0 eV": 0.15, "0 to 0.3 eV": 0.2, "0 to 1.5 eV": 0.3}, "shares_at_the_fermi_level_percent": {"W 5d": 45, "B 2p": 36, "Ca 3d": 14, "the rest": 5}, "states_at_the_fermi_level_per_eV_per_atom_of_its_element": {"Ca 3d": 0.14, "W 5d": 0.46, "B 2p": 0.093}}, "ground_state": {"method": "r²SCAN", "program": "our DFT code", "energy_above_hull_meV_per_atom": 83, "magnetic_order": "none"}, "notes_on_the_results": {"notes": ["Within 1.5 eV of the Fermi level the density of states, per eV and atom and averaged over about 0.1 eV, is highest (0.50) at +0.95 eV. It stays above half of that from +0.48 to +1.43 eV. Within 1.5 eV of the Fermi level it is lowest (0.064) at the lower end of that range."]}, "run_times": {"this_property": ["Our DFT code, r²SCAN single point with density of states, 2 runs (6 atoms, 845 k-points, 5,625-point k-mesh for the density of states): 16 to 19 s each on 4 vCPUs (Intel Xeon).", "Of these, the runs added for the analysis of the shells (methods run: r²SCAN) used 64 vCPU-seconds.", "Of these, the runs added for the analysis of the Fermi level (methods run: r²SCAN) used 76 vCPU-seconds.", "A calculation may also rest on runs that weren't added for it."]}}